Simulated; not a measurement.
{"fragment": "TiCpCl3", "formula": "TiC5H5Cl3", "covered_by": "Al*, 24 in the cell, or 17.5 a nm²", "abbreviations": {"Cp": "cyclopentadienyl, C5H5"}, "face": "γ-TiAl(110)", "about": "Part of a network of reactions for the thermal atomic layer deposition of TiAl on itself. The slab was cut from the crystal at rev-vdW-DF2's lattice (a = 2.808, c = 4.064 Å), and is 8.4 Å thick, with its lowest 57% of atoms held and Al outermost. Its indices are those of the usual four-atom cell, whose a is √2 times that one. In rev-vdW-DF2 it had the lowest surface energy, by only 1 to 3%, of 8 endings of 5 low-index faces that aren't polar, each in its smallest cell, at chemical potentials midway between those of the film's equilibria with its two neighbouring solids. In rev-vdW-DF2's tests of this slab with Cl, CO and an adatom, a finer k-mesh than the energies' moved an energy of adsorption by up to 0.02 eV (1.3%), a wider cell (where the site was the same) by 0.02 eV (1.4%), and more held layers by 0.09 eV (6.0%), where the percentages are of those energies' mean size. The film is taken to be this form of the crystal, though it may grow in another, or be amorphous. The clean slab has no moment in rev-vdW-DF2, but r²SCAN+rVV10 has a magnetic state that is 5 meV an atom lower, which isn't used.", "method": "Plane-wave PAW DFT in our DFT code. rev-vdW-DF2 made the structures and vibrations, from starts that learned potentials proposed, and r²SCAN+rVV10, optB88-vdW and RPBE are single points on those structures. optB88-vdW is close kin to rev-vdW-DF2, so their agreement shows little. RPBE has no dispersion, so it binds large fragments too weakly, to the slab and to each other. A star marks what is adsorbed. Energies are electronic, with no zero-point energy unless they say so. PET-MAD ran with D3 dispersion. The slab is Al48Ti36, with its lowest 48 atoms held, in a cell of 1.37 nm² by 30 Å, with a dipole correction. Its k-mesh is 2×2 shifted for structures and 3×3 for energies, which are extrapolated from a Gaussian smearing of 0.2 eV. Each energy had a search for lower electronic states. rev-vdW-DF2's also tested for a magnet, and the other methods have spin only where it found one. In a bond or a structure the slab's atoms are marked (s) and the layer's (l), and z is from the slab's highest atom under the layer alone. Atoms count as bonded within 1.22 times the sum of their covalent radii plus 0.1 Å, and hollows of different stacking aren't told apart. Wavenumbers are with the slab held still, so by the reduced mass the stretch of a bond to one of its atoms is too low, by up to about half where that atom is much the lighter. The layer is held still too, so the stretch of a heavy atom's bond to one of its light atoms can be several times too low. The layer serves as the surface. Its atoms stay near their places in the lowest arrangement found in which all touch the slab, and none of the slab's moves by over about 1.8 Å. Each energy is taken against that layer alone. Whatever the equation names is added to the whole layer. Whether such a layer would form, or last at a process's temperature, isn't tested here.", "the_layer_alone_in_rev-vdW-DF2": {"copies_by_their_bonds": {"Al to 4 Al and 1 Ti": 12, "Al to 1 Al": 12}, "contacts_of_bonding_length_between_copies": {"Al–Al": 72}}, "known_errors": ["Against 9 binding energies of H, O and small molecules on Ru, Rh and Ir, derived from measurements, the mean absolute error was 0.33 eV (29% of the mean size) in rev-vdW-DF2, 0.49 (43%) in r²SCAN+rVV10, 0.33 (29%) in optB88-vdW and 0.29 (25%) in RPBE. In rev-vdW-DF2, all of them were too strong. RPBE's error is mostly that of NH₃ and two alkanes, which it binds too weakly or not at all. In rev-vdW-DF2, 7 differences between them of over 0.2 eV (0.61 on average) were 25% off, and 100% had the right sign. So rev-vdW-DF2 missed our pass mark (0.2 eV and 25%, with differences under 50% off and 85% right in sign). Trends between faces are barely tested. No measured case had a halogen, a precursor or a large ligand, or was on Mo or a compound.", "In all 26 whole reactions that were checked against tabulated enthalpies (of metal halides, carbonyls and RuO₄), all four methods put the way from the gaseous precursor to the film too far uphill, by a mean 1.6 to 1.9 eV a molecule (47% to 57% of the mean size). Their spread doesn't show this error, and how it's shared among the steps is unknown.", "That check is of clean faces. Among spectators only two values were checked, water's binding among O on Ru and CO's barrier to burning among O on Rh (with 0.44 of a layer, against the measured 0.5), and the mean absolute error was 0.18 eV (20% of the mean size) in rev-vdW-DF2, 0.33 (37%) in r²SCAN+rVV10, 0.18 (21%) in optB88-vdW and 0.27 (30%) in RPBE. These are too few for a pass.", "A lower arrangement may exist. A fragment that is no step's reactant has seldom had such a start.", "Of 161 random states and tops on covered faces, a search twice as long from another seed found one lower by over 0.1 eV for 29 (18%), by 1.12 eV at most, and only a higher one for 25. It found one for 1 of the 2 that had none.", "In 14 random cases with no spin in the narrower cells, VASP's r²SCAN+rVV10 gave the saddles' heights over their two ends within 0.008 eV of this program's on average (1.0% of their mean size), and 0.04 eV at worst."], "search": "The learned potential PET-MAD relaxed 112 starts, and then 96 changes to the lowest. The starts brought the free molecule down onto the layer, and as that could bond its centre to the surface, 72 more were docked. Another learned potential relaxed the lowest again, with more starts. DFT relaxed 5 of the proposed structures.", "reaction": "TiCpCl3(g) → TiCpCl3*", "its_energy_eV": {"covered": {"rev-vdW-DF2": -1.21, "r²SCAN+rVV10": -1.28, "optB88-vdW": -1.33, "RPBE": 0.05, "range": "1.38 eV, 143% of their mean size (0.12 eV without RPBE)", "signs": "differ, but only by RPBE's"}, "clean": {"rev-vdW-DF2": -0.93, "optB88-vdW": -1.08, "RPBE": -0.22}}, "rise_from_the_clean_face_eV": {"rev-vdW-DF2": -0.29, "optB88-vdW": -0.25, "RPBE": 0.27, "signs": "differ, but only by RPBE's"}, "in_rev-vdW-DF2": {"bonded": "Ti to 1 Al; Cl to 1 Al (×3)", "bonded_on_the_clean_face": "Cl to 1 Al (×2)", "bonds_to_the_slab_Å": {"Ti1–Al(l)": [2.81], "Cl12–Al(l)": [2.28], "Cl13–Al(l)": [2.36], "Cl14–Al(l)": [2.26]}, "own_bonds_Å": {"Ti1–C2": 2.37, "Ti1–C4": 2.42, "C2–C4": 1.42, "Ti1–C6": 2.39, "C4–C6": 1.42, "Ti1–C8": 2.32, "C6–C8": 1.42, "Ti1–C10": 2.31, "C2–C10": 1.42, "C8–C10": 1.42, "Ti1–Cl12": 2.57, "Ti1–Cl13": 2.57, "Ti1–Cl14": 2.54}, "bader_charge_e": -1.37, "bader_charges_e": {"Ti1": 1.43, "C2": -0.13, "C4": -0.14, "C6": -0.12, "C8": -0.15, "C10": -0.15, "Cl12": -0.8, "Cl13": -0.8, "Cl14": -0.81}, "work_function_eV": {"the_layer_alone": 4.44, "with_it": 4.08}, "moment_of_the_cell_μB": 0.79, "structure_Å": "Ti1 0.00 0.00 5.31; C2 -0.35 -1.98 6.56; H3 0.10 -2.91 6.23; C4 -1.65 -1.53 6.20; H5 -2.38 -2.08 5.61; C6 -1.85 -0.27 6.80; H7 -2.74 0.35 6.70; C8 -0.67 0.07 7.53; H9 -0.51 0.99 8.09; C10 0.25 -1.00 7.39; H11 1.25 -1.04 7.81; Cl12 2.16 -1.35 4.96; Cl13 1.84 1.80 5.19; Cl14 -1.39 2.11 5.05; Al(l) -1.16 -1.08 2.99; Al(l) 2.76 -1.00 2.79; Al(l) 2.66 1.95 2.98; Al(l) -1.27 1.85 2.81"}, "notes": ["TiCpCl3* is bound differently on the clean face (Cl to 1 Al (×2)), so the two faces' values are of unlike states."], "doubts": ["Some of these results are doubtful; see the notes after them."], "notes_on_the_results": {"doubts": ["TiCpCl3* has a moment, but r²SCAN+rVV10 would make the whole slab a magnet. So that method ran without spin, and its energy includes rev-vdW-DF2's change with spin, of -0.07 eV.", "In rev-vdW-DF2 2 of 5 starts of TiCpCl3* didn't stay as they were. The lowest of those became TiCpCl2* + Cl*, 0.55 eV below the given state, which may be short-lived.", "TiCpCl3* on the clean face has a moment, but r²SCAN+rVV10 would make the whole slab a magnet. So that method ran without spin, and its energy includes rev-vdW-DF2's change with spin, of -0.10 eV.", "TiCpCl3* on the clean face has a moment in RPBE that differs from rev-vdW-DF2's by over 2 μB, so that energy may include the slab's own magnetism."]}, "run_times": ["a search for a fragment's layers with the learned potential PET-MAD (114 atoms): 3,559 s on 16 vCPUs (AMD EPYC).", "anneals by molecular dynamics, and relaxations with a learned potential, and not DFT (108 atoms): 106 s on one shared H100.", "relaxations with a learned potential, and not DFT, 2 runs (108 to 122 atoms): 1 to 13 s each on one shared H100.", "rev-vdW-DF2 relaxation of a slab in our DFT code, 7 runs (108 to 122 atoms): 40 to 1,117 s each on 16 vCPUs (AMD EPYC, Intel Xeon).", "rev-vdW-DF2 single point on a slab in our DFT code, with a search for lower electronic states, 4 runs (108 to 122 atoms): 25 to 504 s each on 16 vCPUs (AMD EPYC, Intel Xeon).", "a search for a fragment's poses with the learned potential PET-MAD (122 atoms): 2,998 s on 16 vCPUs (Intel Xeon).", "r²SCAN+rVV10 single point on a slab in our DFT code, with a search for lower electronic states, 2 runs (108 to 122 atoms): 501 to 521 s each on 16 vCPUs (Intel Xeon).", "optB88-vdW single point on a slab in our DFT code, with a search for lower electronic states (108 atoms): 95 s on 16 vCPUs (Intel Xeon).", "RPBE single point on a slab in our DFT code, with a search for lower electronic states (108 atoms): 35 s on 16 vCPUs (AMD EPYC).", "rev-vdW-DF2 single point on a slab in our DFT code, with a search for lower electronic states (122 atoms): 179 s on 32 vCPUs (AMD EPYC).", "rev-vdW-DF2 force constants of an adsorbate by finite differences in our DFT code, 3 runs (122 atoms): 1,495 to 2,515 s each on 16 vCPUs (Intel Xeon).", "optB88-vdW single point on a slab in our DFT code, with a search for lower electronic states (122 atoms): 232 s on 32 vCPUs (AMD EPYC).", "RPBE single point on a slab in our DFT code, with a search for lower electronic states (122 atoms): 142 s on 32 vCPUs (AMD EPYC)."]}